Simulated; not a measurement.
{"formula": "Ba2SrAg2", "space_group": "P4/mbm", "property": "electric field gradients and quadrupole couplings", "method": {"name": "r²SCAN", "program": "dft", "known_error": "In our tests on 74 crystals, 83 quadrupole couplings of various elements lay typically 10% from the measured ones, and within 25% four times in five, though small ones can be far off."}, "notes": ["The gradients are for atoms at rest. Vzz is the tensor's principal value of largest size. A coupling is the size of eQVzz/h, for the isotope's tabulated quadrupole moment Q (Stone, IAEA, INDC(NDS)-0833, 2021)."], "caution": "Some of these results are doubtful; see the notes after them.", "structure": {"cell": {"a": 8.908, "c": 4.856}, "sites": [["Ba", "4g", 0.168, 0.668, 0], ["Sr", "2b", 0, 0, 0.5], ["Ag", "4h", 0.3814, 0.8814, 0.5]], "relaxed_in": "r²SCAN", "starting_structure": "a calculated one from the Open Quantum Materials Database"}, "values": {"sites": {"Ba": {"Vzz_1e21_V_per_m2": 4.0, "asymmetry": 0.86, "Vzz_axis": "at right angles to c", "isotope": "137Ba", "quadrupole_coupling_size_MHz": 22.8, "highest_NQR_line_MHz": 12.7}, "Sr": {"Vzz_1e21_V_per_m2": 0.84, "asymmetry": 0.0, "isotope": "87Sr", "quadrupole_coupling_size_MHz": 6.21, "highest_NQR_line_MHz": 1.04}, "Ag": {"Vzz_1e21_V_per_m2": 3.75, "asymmetry": 0.71}}}, "ground_state": {"method": "r²SCAN", "program": "dft", "energy_above_hull_meV_per_atom": 7, "magnetic_order": "none"}, "notes_on_the_results": {"notes": ["At Sr and Ag, a coarser mesh of k-points may change the gradient by up to a quarter, or by 0.04 × 10²¹ V/m² where it is small.", "Where the asymmetry is near 1, Vzz's sign and axis say little."]}, "run_times": {"this_property": ["r²SCAN single point with electric field gradients (10 atoms, 1,078 k-points): 19 s on 16 vCPUs (AMD EPYC).", "r²SCAN single point with electric field gradients (10 atoms, 450 k-points): 35 s on 4 vCPUs (AMD EPYC).", "Together these used 7.4 vCPU-minutes."]}}